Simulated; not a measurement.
{"formula": "Ca4Hf4O11", "space_group": "Pm", "property": "lattice thermal conductivity", "of": {"temperature_K": 600}, "method": {"name": "the phonons' Boltzmann equation with three-phonon, four-phonon and isotope scattering, and wave-like tunnelling between branches, on forces from r²SCAN", "program": "The DFT code, phono3py 4.13 and FourPhonon 1.3, with our own scripts for the force constants", "known_error": "In our test of r²SCAN near 300 K on 7 crystals with such strongly damped phonons, it was typically a factor of 1.4 from the measured value, and mostly too low."}, "notes": ["The crystal is taken as perfectly ordered, and any mixing of its elements on one kind of site, as in a solid solution, would usually lower the conductivity, and greatly if their masses differ widely.", "The conductivity is a mean over directions, for the perfect lattice as it is at 0 K, whether or not that survives to this temperature.", "The force constants were fitted to the forces in 142 randomly displaced supercells, with Born charges found by perturbation theory with r²SCAN.", "The strongest bonds set the cubic forces' share, which says little of a loosely held atom.", "The carriers' medians are weighted by the heat that each mode carries, and that of the free path needn't be the product of the other two. These medians follow whichever modes still carry the heat, so more scattering can raise them.", "Branches are counted from the lowest at each wavevector.", "The phonons' mesh has 405 wavevectors, and a listed mode's share of the heat is that of all its equivalent wavevectors together. The modes nearest Γ also stand for the longer waves that the mesh misses, so their shares, and those of the lowest frequencies, depend on the mesh. The four-phonon rates are sampled at random, so the lifetime and share of a mode that is scattered mostly that way can be far off.", "Tunnelling between branches is in the conductivity, and is left out of the shares of the heat and of the medians.", "An element's sites are numbered in the order in which the structure lists them.", "Wavevectors q are in the reciprocal axes of the conventional cell.", "The values leave out spin–orbit coupling."], "caution": "Some of these results are doubtful; see the notes after them.", "structure": {"cell": {"a": 5.575, "b": 7.962, "c": 5.728, "beta": 89.97}, "sites": [["Ca", "1a", 0, 0, 0], ["Ca", "1a", 0.4799, 0, 0.4953], ["Ca", "1b", 0.4967, 0.5, 0.5778], ["Ca", "1b", 0.9656, 0.5, 0.0968], ["Hf", "2c", 0.4896, 0.2503, 0.0442], ["Hf", "2c", 0.989, 0.2503, 0.547], ["O", "1a", 0.5932, 0, 0.0866], ["O", "1a", 0.8892, 0, 0.5868], ["O", "1b", 0.0859, 0.5, 0.5077], ["O", "2c", 0.1902, 0.1968, 0.2475], ["O", "2c", 0.293, 0.1988, 0.7482], ["O", "2c", 0.69, 0.2998, 0.344], ["O", "2c", 0.789, 0.3025, 0.8454]], "relaxed_in": "r²SCAN", "starting_structure": "a calculated one from the Open Quantum Materials Database"}, "values": {"conductivity_W_per_m_K": 2.0, "conductivity_by_axis_W_per_m_K": {"a": 2.2, "b": 1.8, "c": 2.1}, "isotopically_pure_conductivity_W_per_m_K": 2.0, "conductivity_in_100_nm_grains_W_per_m_K": 1.8, "conductivity_by_axis_within_one_100_nm_grain_W_per_m_K": {"a": 1.9, "b": 1.6, "c": 1.8}, "frequency_below_which_heat_is_carried_in_100_nm_grains_cm-1": {"50%": 61, "90%": 352}, "percent_of_heat_by_the_lowest_three_branches_in_100_nm_grains": 68, "lattice_thermal_diffusivity_mm2_per_s": 0.7, "isochoric_heat_capacity_MJ_per_m3_K": 2.92, "heat_carriers": {"median_free_path_nm": 16, "median_speed_km_per_s": 3.0, "median_lifetime_ps": 4.1, "percent_of_heat_capacity_that_carries_half_the_heat": 0.36}, "frequency_below_which_heat_is_carried_cm-1": {"50%": 56, "90%": 295}, "percent_of_heat_by_frequency_cm-1": {"0 to 50": 45, "50 to 100": 32, "100 to 150": 5, "150 to 200": 2, "200 to 250": 2, "250 to 300": 3, "300 to 350": 2, "350 to 400": 2, "400 to 450": 1, "450 to 500": 0, "over 500": 5}, "percent_of_heat_by_branch": {"1": 26, "2": 25, "3": 24, "4": 2, "5": 1, "6": 0, "7 to 57": 22}, "modes_that_carry_the_most_heat": [{"branch": 3, "at": "q = (0, 0, 1/9)", "equivalent_wavevectors": 2, "frequency_cm-1": 43, "speed_km_per_s": 6.5, "lifetime_ps": 9.7, "percent_of_heat": 4.1}, {"branch": 3, "at": "q = (1/9, 0, 0)", "equivalent_wavevectors": 2, "frequency_cm-1": 41, "speed_km_per_s": 6.0, "lifetime_ps": 11, "percent_of_heat": 4.0}, {"branch": 1, "at": "q = (1/9, 0, 0)", "equivalent_wavevectors": 2, "frequency_cm-1": 23, "speed_km_per_s": 3.4, "lifetime_ps": 33, "percent_of_heat": 3.9}, {"branch": 3, "at": "q = (0, 1/5, 0)", "equivalent_wavevectors": 2, "frequency_cm-1": 46, "speed_km_per_s": 5.0, "lifetime_ps": 8.6, "percent_of_heat": 3.0}, {"branch": 1, "at": "q = (0, 1/5, 0)", "equivalent_wavevectors": 2, "frequency_cm-1": 27, "speed_km_per_s": 3.2, "lifetime_ps": 20, "percent_of_heat": 2.9}, {"branch": 3, "at": "q = (0, 1/5, 1/9)", "equivalent_wavevectors": 4, "frequency_cm-1": 62, "speed_km_per_s": 5.2, "lifetime_ps": 4.1, "percent_of_heat": 2.4}, {"branch": 2, "at": "q = (0, 0, 1/9)", "equivalent_wavevectors": 2, "frequency_cm-1": 25, "speed_km_per_s": 3.7, "lifetime_ps": 16, "percent_of_heat": 2.2}, {"branch": 1, "at": "q = (0, 0, 1/9)", "equivalent_wavevectors": 2, "frequency_cm-1": 23, "speed_km_per_s": 3.5, "lifetime_ps": 16, "percent_of_heat": 2.0}], "heat_capacity_weighted_anharmonic_linewidth_percent_of_frequency": 7.2, "cubic_forces_at_classical_thermal_displacements_percent_of_harmonic": 22, "four_phonon_percent_of_heat_carrying_phonons_scattering": 20, "tunnelling_percent_of_conductivity": 38}, "ground_state": {"method": "r²SCAN", "program": "dft", "energy_above_hull_meV_per_atom": 68, "magnetic_order": "none"}, "notes_on_the_results": {"notes": ["The conductivity would be 18% higher without four-phonon scattering, and unchanged in the relaxation-time approximation.", "Our own correction for the longest sound waves, which phono3py's mesh samples poorly, gives 11% of the conductivity.", "The grains' walls are taken to scatter every phonon. The conductivity in grains includes 0.77 W/(m K) of tunnelling, which was calculated again with the walls' scattering added to the modes' widths. The values by axis within one grain include tunnelling.", "Tunnelling isn't calculated again for the mean values without four-phonon scattering and with one isotope of each element, but is held at 0.77 W/(m K).", "By the fitted force constants, the lowest optical mode at Γ is 81 cm⁻¹, with 68% of its kinetic energy on Hf (36% on Hf1 and 32% on Hf2) and 26% on O (13% on O7); and the lowest mode of the waves that double the cell, at q = (0, 1/2, 0), is 61 cm⁻¹, moving the atoms mostly along a, with 72% of its kinetic energy on Hf (37% on Hf2 and 35% on Hf1), 18% on O and 10% on Ca. A mode can be low because its atoms are heavy, so these shares needn't show which atom is held most loosely.", "At 600 K its phonons are strongly damped. Heat then also shifts their frequencies, which is left out, and can change the value by a third or more.", "A separate calculation of its harmonic spectrum, by frozen waves, found no imaginary mode at its own wavevectors.", "The remaining notes are on the crystal's structure and ground state.", "At its size, the gap in r²SCAN is typically 20 to 40% too narrow, by our tests, and can be under half the real one."]}, "run_times": {"this_property": ["Drawing of randomly displaced supercells: 5 s on 4 vCPUs (AMD EPYC).", "r²SCAN single point, 19 runs: from 3 s (76 atoms, 2×2×2 k-mesh) to 4 s (95 atoms, 12 k-points) on one H100 GPU, summing to 67 s.", "r²SCAN single point, 54 runs: from 8 s (57 atoms, 2×2×2 k-mesh) to 45 s (76 atoms, 2×2×2 k-mesh) on 16 vCPUs, summing to 18 min.", "r²SCAN single point, 73 runs: from 18 s (57 atoms, 6 k-points) to 5.1 min (95 atoms, 4 k-points) on 4 vCPUs, summing to 79 min.", "r²SCAN DFPT permittivity and Born charges with their ground state (19 atoms, 96 k-points, further k-points of its own for the field's response): 13 s on one H100 GPU.", "phono3py and FourPhonon, phonon Boltzmann transport with three-phonon scattering and randomly sampled four-phonon processes, after a fit of force constants to given forces (19 atoms, 405 three-phonon q-points): 12 min on 16 vCPUs (AMD EPYC).", "Together these used 13 vCPU-hours and 80 s of an H100."]}}